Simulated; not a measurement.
{"formula": "K2Li12Te7", "space_group": "P-3", "property": "refractive index and optical absorption", "method": {"name": "r²SCAN by independent particles, moved to HSE06's gap, without excitons, local fields, phonons or spin–orbit coupling", "program": "dft", "known_error": "In our tests on 54 crystals with direct gaps over 1.2 eV, it missed the refractive index measured below the gap by 3% on average, while Abbe numbers were about a quarter too high, and absorption near the edge was often only half the measured."}, "notes": ["If p, d or f levels of Te form a band edge, spin–orbit coupling mixes them, which can brighten a weak or forbidden transition, though not one that parity forbids, and can shrink the spread between polarisations.", "The onsets share the error of HSE06's gap. In our tests on 150 semiconductors to which it gave 1 to 4 eV, HSE06 missed the measured gap by 0.3 eV on average, and was up to about 1 eV too narrow in ionic ones.", "The remaining notes are on the crystal's structure and ground state.", "The gap in r²SCAN is typically 20 to 30% too narrow, by our tests."], "caution": "Some of these results are doubtful; see the notes after them.", "values": {"refractive_index_at_long_wavelengths": 2.25, "electronic_permittivity": 5.07, "refractive_index_at_589_nm": 2.39, "birefringence_at_long_wavelengths": 0.001, "birefringence_at_589_nm": 0.0, "abbe_number": 12, "onset_of_direct_absorption_at_1_per_μm_eV": 3.3, "onset_above_band_gap_eV": 0.33, "onset_of_direct_absorption_at_10_per_μm_eV": 3.89, "direct_absorption_at_589_nm_per_μm": 0, "efficiency_of_an_ideal_solar_cell_0.5_μm_thick_by_direct_absorption_percent": 2.1}, "structure": {"cell": {"a": 11.35, "c": 4.512}, "sites": [["K", "2d", "1/3", "2/3", 0.2448], ["Li", "6g", 0.0532, 0.4302, 0.7508], ["Li", "6g", 0.1146, 0.2543, 0.2368], ["Te", "1a", 0, 0, 0], ["Te", "6g", 0.1099, 0.7035, 0.7426]], "relaxed_in": "r²SCAN", "starting_structure": "a calculated one from the Alexandria database"}, "ground_state": {"method": "r²SCAN", "program": "dft", "energy_above_hull_meV_per_atom": 23, "magnetic_order": "none"}, "notes_on_the_results": {"notes": ["Every transition is moved up by 0.13 eV, which makes the least direct gap 3.07 eV, as in HSE06. The band gap in HSE06 is 2.97 eV, and without phonons nothing is absorbed between the two.", "The transition across r²SCAN's least direct gap, at Γ, is weak: its Kane energy 2|p|²/m is 0.53 eV, as a mean over polarisations (0.00 across c and 1.6 along c). The first transition at that point whose mean Kane energy is 1 eV or more lies 0.52 eV higher.", "Some polarisation reaches 1 per μm at 3.27 eV, and at 3.58 eV all of them do, a spread of 0.32 eV. By axis, it is first reached at 3.58 eV across c and 3.27 eV along c.", "Up to 10 eV, the mean ε₂, smoothed by 0.1 eV, has a peak of 14 at 5.1 eV.", "Sunlight (AM1.5G) offers 2.1 mA/cm² above the band gap of 2.97 eV, of which a film 500 nm thick on a mirror, with no reflection at its front, absorbs 0.9 by direct transitions. With only the radiative loss of a perfect absorber with that gap, a film's efficiency would be 2.1%.", "Spin–orbit coupling, which is left out, narrows the least direct gap by 0.07 eV, and may move the onsets by as much."]}, "run_times": {"this_property": ["HSE06 single point with band energies (21 atoms, 20 k-points, bands at 2 k-points): 43 s on 16 vCPUs (Intel Xeon).", "r²SCAN single point with independent-particle optics (21 atoms, 45 k-points, 176 bands, k·p interpolation between the k-points): 2.8 min on 4 vCPUs (Intel Xeon).", "r²SCAN single point with independent-particle optics (21 atoms, 45 k-points, 1 k-point for the optics, 42 empty bands): 50 s on 4 vCPUs (Intel Xeon).", "Together these used 26 vCPU-minutes."]}}